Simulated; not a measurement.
{"formula": "Gd3GaS6", "space_group": "Cmc2_1", "property": "relaxed structure and formation energy", "method": {"name": "r²SCAN", "program": "dft", "known_error": "On compounds other than oxides and halides in our tests, it missed measured formation enthalpies by 0.06 eV per atom and volumes by 1.6% on average. Its competing phases and elements may have used any of our builds. Put on one zero, their energies agreed within 0.13 meV per atom in nine of ten, but about one magnetic run in fifty ended in another state."}, "notes": ["A learned potential took the relaxation's first steps, and DFT finished it. No distortion of lower symmetry was looked for, except any that an order of spins or orbitals brings, so the crystal may be unstable against one.", "The hull is built from a list of measured and predicted phases of these elements, in the same method. Most of those were relaxed by a learned potential and then loosely by DFT, which in a few left the potential's cell as it was.", "A label such as Gd1 counts that element's sites, in the structure's order.", "Our list of phases has no other structure of this formula, so none was compared.", "The gap in r²SCAN is typically 20 to 30% too narrow, by our tests.", "r²SCAN can choose the wrong magnetic order, or give one to a crystal that really has none."], "caution": "Some of these results are doubtful; see the notes after them.", "values": {"formation_energy_eV_per_atom": -1.988, "energy_above_hull_meV_per_atom": 0, "cohesive_energy_eV_per_atom": 5.25, "band_gap_eV": 2.44, "gap_is_direct": false, "least_direct_gap_eV": 2.46, "density_g_per_cm3": 5.19, "volume_Å3_per_atom": 23.5, "magnetic_order": "antiferromagnetic", "kind_of_order_is_decided_in_this_method": false, "net_moment_μB_per_formula_unit": 0.0, "dimensions_of_bonding": 3, "is_polar": true, "nearest_neighbours_Å": {"Ga–S": 2.27, "Gd–S": 2.7}, "neighbours": {"Gd1 and Gd2": "7 S at 2.70 to 3.05 Å", "Ga": "4 S (1 at 2.27, 2 at 2.28 and 1 at 2.32 Å) [GaS₄ tetrahedron, angles 99 to 119°]", "S1 and S4": "1 Ga at 2.27 to 2.28 Å and 3 Gd at 2.79 to 3.05 Å", "S2": "1 Ga at 2.32 Å and 4 Gd at 2.99 Å", "S3": "4 Gd at 2.70 to 2.80 Å"}, "shortest_distances_of_other_pairs_Å": {"Gd–Ga": 3.64, "Gd–Gd": 3.99}, "lowest_mixture_of_other_formulas": [{"formula": "Gd2S3", "space_group": "Pnma", "share_of_atoms": 0.75, "formation_energy_eV_per_atom": -2.356, "structure_is_from": "the Materials Project"}, {"formula": "Ga2S3", "space_group": "Cc", "share_of_atoms": 0.25, "formation_energy_eV_per_atom": -0.813, "structure_is_from": "the Materials Project"}], "energy_above_that_mixture_meV_per_atom": -18}, "structure": {"cell": {"a": 10.787, "b": 13.399, "c": 6.504}, "sites": [["Gd", "4a", 0, 0.0995, 0], ["Gd", "8b", 0.1849, 0.4001, 0.085], ["Ga", "4a", 0, 0.3003, 0.624], ["S", "4a", 0, 0.283, 0.2774], ["S", "4a", 0, 0.459, 0.7652], ["S", "8b", 0.1622, 0.0284, 0.292], ["S", "8b", 0.1643, 0.2344, 0.798]], "relaxed_in": "r²SCAN", "before_relaxation": {"source": "a guess, made by putting other elements into another crystal's structure, and relaxing or resizing it with learned potentials", "space_group": "Cmc2_1", "cell": {"a": 10.792, "b": 13.419, "c": 6.512}, "sites": [["Gd", "4a", 0, 0.0992, 0], ["Gd", "8b", 0.1849, 0.3998, 0.0859], ["Ga", "4a", 0, 0.3004, 0.6255], ["S", "4a", 0, 0.2835, 0.2796], ["S", "4a", 0, 0.4587, 0.7668], ["S", "8b", 0.1623, 0.029, 0.2921], ["S", "8b", 0.1641, 0.2339, 0.7992]]}}, "notes_on_the_results": {"notes": ["Through its 7 S, Gd1 shares edges with 8 Gd and 1 Ga, and corners with 2 Gd and 1 Ga. Through its 7 S, Gd2 shares a face with 1 Gd, edges with 5 Gd and 1 Ga, and corners with 5 Gd and 3 Ga. Through its 4 S, Ga shares edges with 3 Gd, and corners with 7 Gd.", "The formation energy is relative to ferromagnetic hcp Gd, α-Ga and orthorhombic S₈.", "The relaxed crystal is itself among the listed phases, one built by analogy with a form of Y₃GaS₆.", "The magnetic order is undecided, since the lowest states are too close to rank with confidence.", "The gap depends on the order: in r²SCAN and on the same k-points, another state, with a net moment of 7.0 μB per formula unit, has a gap that is 0.06 eV narrower.", "The band gap is indirect, from Γ to the zone-boundary point k = (0, 1, 0). The least direct gap lies at the zone-boundary point k = (0, 1, 0). Here k is in the reciprocal axes of the conventional cell."]}, "run_times": {"relaxation_and_ground_state": ["The learned potential PET-OMat, first guess at the structure, which DFT may not use (20 atoms): 8 s on 4 vCPUs (AMD EPYC).", "r²SCAN single point, 9 runs (20 atoms, 24 k-points, spin-polarised): from 42 s to 68 s (both of those: light settings) on 4 vCPUs (Intel Xeon), summing to 8.2 min.", "r²SCAN single point, 14 runs (spin-polarised): from 15 s (20 atoms, 24 k-points, light settings) to 83 s (20 atoms, 90 k-points) on 16 vCPUs (Intel Xeon), summing to 7.9 min.", "r²SCAN relaxation (20 atoms, 24 k-points, spin-polarised, 7 steps): 11 s on 16 vCPUs (AMD EPYC).", "r²SCAN single point with band energies, 2 runs (20 atoms, 90 k-points, spin-polarised): 42 s (bands at 25 k-points) and 55 s (bands at 65 k-points) on 16 vCPUs.", "Together these used 3.1 vCPU-hours."]}}